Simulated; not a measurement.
{"formula": "Bi3CoO7", "space_group": "Ama2", "property": "band gap", "method": {"name": "HSE06, without phonons or spin–orbit coupling, but for the values that name the coupling", "program": "dft", "known_error": "In our tests on eight compounds of Cr, Fe, Co or Ni without moments, HSE06's gap was always wider than the measured one, by 0.5 to 2.3 eV, about as much as it lay above plain r²SCAN's."}, "notes": ["If this gap lies between the filled and the empty d levels of Co, HSE06 may overstate it, since in pyrite it sets such levels over 1 eV farther apart than GW does (Zhang and Jiang, 2021, Front. Chem. 9, 747972).", "The change that spin–orbit coupling makes to the gap is from HSE06 made self-consistent with it.", "Coordinates of k are in the reciprocal axes of the conventional cell."], "caution": "The crystal's structure or ground state is in some doubt; see the notes after the results.", "values": {"band_gap_eV": 1.36, "gap_type": "direct", "valence_top_at": "zone-boundary point k = (0.5, 0.5, 0.5)", "conduction_bottom_at": "zone-boundary point k = (0.5, 0.5, 0.5)", "least_direct_gap_eV": 1.36, "band_gap_with_spin_orbit_eV": 1.37, "least_direct_gap_with_spin_orbit_eV": 1.37}, "structure": {"cell": {"a": 7.413, "b": 10.132, "c": 7.723}, "sites": [["Bi", "4a", 0, 0, 0], ["Bi", "4b", 0.25, 0.2004, 0.3363], ["Bi", "4b", 0.25, 0.2466, 0.7947], ["Co", "4a", 0, 0, 0.5805], ["O", "4b", 0.25, 0.067, 0.5838], ["O", "4b", 0.25, 0.1338, 0.0168], ["O", "4b", 0.25, 0.3429, 0.555], ["O", "8c", 0.028, 0.3734, 0.2616], ["O", "8c", 0.0433, 0.3724, 0.8919]], "relaxed_in": "r²SCAN+U (U = 2.3 eV on Co)", "starting_structure": "a calculated one from the Alexandria database"}, "ground_state": {"method": "r²SCAN+U", "program": "dft", "energy_above_hull_meV_per_atom": 86, "band_gap_eV": 0.67, "band_gap_with_spin_orbit_eV": 0.67, "magnetic_order": "none"}, "notes_on_the_results": {"notes": ["The coupling changes the ground state's gap by at most a third, and on average narrows its direct gaps by under a third of the least one, so the bands are taken not to be inverted by it.", "The remaining notes are on the crystal's structure and ground state.", "The crystal's relaxation moved far from the starting structure.", "The crystal's relaxation began in space group C222_1 with 22 atoms in the primitive cell, and didn't keep that symmetry."]}, "run_times": {"this_property": ["HSE06 single point with band energies, 2 runs (22 atoms, 60 k-points): 49 s (bands at 9 k-points) and 51 s (bands at 8 k-points) on 32 vCPUs (AMD EPYC).", "HSE06 single point with band energies, 2 runs (22 atoms): 42 s (18 k-points, bands at 8 k-points) and 58 s (32 k-points, bands at 6 k-points) on 16 vCPUs (AMD EPYC).", "r²SCAN single point (22 atoms, 36 k-points): 32 s on 4 vCPUs (AMD EPYC).", "r²SCAN single point (22 atoms, 144 k-points): 28 s on 16 vCPUs (AMD EPYC).", "r²SCAN single point with band energies, 3 runs (22 atoms, 90 k-points): from 22 s (bands at 15 k-points) to 56 s (bands at 247 k-points) on 16 vCPUs (AMD EPYC), summing to 1.9 min.", "r²SCAN+SOC single point with band energies (22 atoms, 48 k-points, with a search for the band edges over many further k-points): 45 s on 16 vCPUs (AMD EPYC).", "HSE06+SOC single point with band energies (22 atoms, 32 k-points, bands at 2 k-points): 5.4 min on 32 vCPUs (AMD EPYC).", "Together these used 5.1 vCPU-hours.", "Of these, the runs added for a hybrid functional (methods run: HSE06) used 26 vCPU-minutes.", "Of these, the runs added for HSE06 with spin–orbit coupling (methods run: r²SCAN, HSE06, r²SCAN+SOC, HSE06+SOC) used 4.6 vCPU-hours.", "A calculation may also rest on runs that weren't added for it."]}}